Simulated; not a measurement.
{"material": "amorphous Al₀.₉Ta₀.₁O₁.₁₆N₀.₂₉ on monolayer WS₂", "family": "amorphous insulators on monolayer channels", "design": {"channel": "WS2", "host": "Al", "guest": "Ta", "share": 0.1, "nitrogen": 0.2}, "what": "one periodic stack of amorphous Al₀.₉Ta₀.₁O₁.₁₆N₀.₂₉ and monolayer WS₂, with two interfaces", "formula": "Al51Ta6W12H8N17O70S24", "method": "A stack is periodic, with one perfect trigonal prismatic sheet of 12 formula units between the two faces of a film of the insulator. The film was melted and quenched alone by the learned potential PET-MAD, with every mass set to 25 u, and four hydrogens on each face, which extra anions balance (two H₂O in an oxide). Restraints kept it within 21 Å, the anions apart, and each hydrogen on an anion near its face. That potential, with D3's dispersion, laid the sheet on the film and set the stack's height. Then r²SCAN+rVV10 relaxed its atoms for up to about eight steps at Γ, and r²SCAN at one other k-point lined up the sheet and the film's middle by the potentials at their atoms. The insulator's edges are medians over 6 cells of the glass alone, which PET-MAD quenched and r²SCAN relaxed. They are from PBE0 with 1/ε∞ of exact exchange, in one snapshot of PET-MAD's zero-point and 300 K vibrations. The sheet is cut from the 2H crystal, as r²SCAN+rVV10 relaxes that. Its edges are the free sheet's in HSE06, each moved as spin–orbit coupling moves r²SCAN's. The code is our DFT code, but for the crystal, the spin–orbit shifts and the glass's ε∞, which are VASP's.", "check_against_measurements": {"summary": "This method failed its check, against 20 barriers for holes by photoemission on MoS₂ and WS₂ of one or more layers. A change of insulator was 1.31 eV off (root mean square), where 0.5 was allowed and predicting no change gives 1.28. The values were 1.0 eV off, and the worst, one each of TiO₂ and ZnO, 2.5 eV. Three changes of channel on silica were 0.95 eV off, against 0.57. Six conduction edges by internal photoemission were from 0.4 eV too low to 1.4 eV too high. These figures are from before hydrogen was tethered to the anions in the melt. The channel's gap, which the barrier for electrons subtracts, is unchecked, as are the density, the permittivity and the bonds.", "properties": {}}, "caveats": ["The barriers rest on the dipoles of the film's faces, which the potential and the assumed amount of hydrogen set, and the standard errors leave that out. The potential feels no long-range field, and nothing keeps a film unpolarised. So a stack's barriers are for the film's middle, between faces whose own can differ by 2 eV. An insulator that is grown on a sheet may meet it quite differently, and its screening of the sheet's gap isn't included.", "A stack has a gap if r²SCAN gives it over 0.3 eV at its one k-point. The others are averaged in, and the mean is unsound if they are the majority.", "By our own rule, a cell is partly crystallised if its cations' strongest Bragg peak is over half a perfect crystal's. Glassy ones have 0.15 to 0.4 of it, and some lie between.", "The hybrid's gaps of these glasses can miss those of real films by about 2 eV either way. Silica's is 9.9 eV against a measured 8.9 (Afanas'ev and Stesmans, 2000).", "The quick quench leaves defects in some films, such as molecules of water, or silicon with under four anions."], "against_photoemission": "This very pair wasn't compared. In the check's Al₂O₃ on monolayer WS₂, the barrier for holes is 0.32 eV above one group's measured value. Nitrogen moves the valence edge, and this design may miss by another amount.", "this_stack": {"electron_barrier_ev": 2.271, "hole_barrier_ev": 1.491, "r2scan_gap_at_one_k_point_ev": 1.542}, "mean_of_all_stacks": {"electron_barrier_ev": 1.602, "hole_barrier_ev": 2.16, "percent_with_a_gap": 100.0}, "partly_crystallised": false, "strongest_bragg_peak_of_the_cations": 0.276, "closest_pair_across_without_hydrogen": {"atoms": "S–Al", "angstrom": 2.68}, "hydrogens_on_no_anion": 0, "oxygens_with_two_or_more_hydrogens": 0, "quench_ps": 14.4, "structure_from_learned_potential": {"lattice_angstrom": [[10.97, 0.0, 0.0], [-5.485, 9.5, 0.0], [0.0, 0.0, 27.009]], "sites_fractional": [["W", 0.2143, 0.7136, 0.0539], ["S", 0.8816, 0.3802, 0.9954], ["S", 0.8794, 0.3805, 0.1112], ["W", 0.3814, 0.0477, 0.054], ["S", 0.0484, 0.7146, 0.9958], ["S", 0.0458, 0.7121, 0.111], ["W", 0.2144, 0.2144, 0.0549], ["S", 0.8817, 0.8816, 0.9959], ["S", 0.8799, 0.8806, 0.1116], ["W", 0.3817, 0.5491, 0.0542], ["S", 0.0485, 0.214, 0.9967], ["S", 0.0467, 0.2138, 0.1118], ["W", 0.5482, 0.8809, 0.0537], ["S", 0.2142, 0.5472, 0.9962], ["S", 0.2142, 0.5479, 0.112], ["W", 0.549, 0.3824, 0.0527], ["S", 0.2137, 0.0466, 0.9976], ["S", 0.214, 0.0463, 0.1118], ["W", 0.7138, 0.7143, 0.0534], ["S", 0.3791, 0.3804, 0.9963], ["S", 0.3862, 0.3843, 0.1115], ["W", 0.8802, 0.0473, 0.0539], ["S", 0.5468, 0.714, 0.9958], ["S", 0.5485, 0.7157, 0.1119], ["W", 0.7143, 0.2144, 0.053], ["S", 0.3805, 0.8806, 0.9961], ["S", 0.3823, 0.8819, 0.1114], ["W", 0.8805, 0.5467, 0.053], ["S", 0.5464, 0.2134, 0.9952], ["S", 0.5489, 0.217, 0.1101], ["W", 0.0463, 0.8796, 0.054], ["S", 0.7146, 0.5483, 0.9949], ["S", 0.7147, 0.548, 0.1108], ["W", 0.0474, 0.3808, 0.054], ["S", 0.7144, 0.0473, 0.9956], ["S", 0.7135, 0.0488, 0.1115], ["Al", 0.815, 0.4968, 0.6179], ["O", 0.2647, 0.8292, 0.5771], ["Al", 0.1389, 0.05, 0.3518], ["O", 0.4381, 0.5347, 0.2359], ["Al", 0.63, 0.2623, 0.2445], ["O", 0.0582, 0.5709, 0.3676], ["Ta", 0.8312, 0.8044, 0.5369], ["O", 0.3055, 0.6563, 0.3024], ["Ta", 0.2905, 0.2491, 0.8417], ["O", 0.9191, 0.2989, 0.562], ["O", 0.7137, 0.2447, 0.804], ["O", 0.6816, 0.2387, 0.3976], ["N", 0.3017, 0.0643, 0.3884], ["Al", 0.5705, 0.7908, 0.7749], ["O", 0.273, 0.4088, 0.8481], ["Al", 0.9693, 0.6833, 0.3485], ["O", 0.0531, 0.6743, 0.287], ["O", 0.2465, 0.0291, 0.8317], ["O", 0.3031, 0.9813, 0.2832], ["Al", 0.3951, 0.9686, 0.2267], ["Al", 0.6937, 0.7235, 0.6703], ["Al", 0.6691, 0.1369, 0.3439], ["O", 0.7897, 0.1079, 0.6227], ["O", 0.5838, 0.8068, 0.6476], ["Al", 0.9043, 0.3544, 0.8034], ["Al", 0.1638, 0.3146, 0.3372], ["Al", 0.2692, 0.2079, 0.6091], ["N", 0.6418, 0.6882, 0.5653], ["O", 0.3233, 0.0872, 0.5752], ["O", 0.4823, 0.3103, 0.8318], ["O", 0.5079, 0.6199, 0.4234], ["O", 0.7995, 0.7586, 0.3857], ["O", 0.727, 0.1265, 0.4947], ["Al", 0.7207, 0.1165, 0.5625], ["Al", 0.4125, 0.0723, 0.3334], ["N", 0.0975, 0.1869, 0.6011], ["N", 0.9942, 0.8389, 0.5732], ["Al", 0.1341, 0.267, 0.4365], ["O", 0.9829, 0.2163, 0.4717], ["N", 0.4384, 0.9843, 0.6613], ["O", 0.2938, 0.7774, 0.4241], ["Al", 0.4686, 0.8336, 0.3034], ["Al", 0.0785, 0.4837, 0.7113], ["N", 0.5655, 0.7475, 0.3245], ["Al", 0.2359, 0.52, 0.8103], ["O", 0.6953, 0.7821, 0.7343], ["O", 0.0476, 0.4762, 0.8401], ["Al", 0.8579, 0.9674, 0.716], ["Al", 0.1242, 0.855, 0.2681], ["O", 0.0465, 0.8765, 0.3255], ["O", 0.9045, 0.9119, 0.4723], ["O", 0.0579, 0.9513, 0.2286], ["O", 0.2154, 0.8871, 0.7468], ["Ta", 0.3263, 0.0458, 0.6951], ["Al", 0.8179, 0.221, 0.6728], ["Al", 0.8253, 0.0336, 0.4782], ["O", 0.7676, 0.3592, 0.6657], ["O", 0.3065, 0.304, 0.4485], ["O", 0.8238, 0.3953, 0.4798], ["O", 0.0953, 0.5152, 0.4839], ["O", 0.9232, 0.2061, 0.795], ["Ta", 0.1711, 0.5825, 0.4223], ["Al", 0.8958, 0.7705, 0.4379], ["O", 0.5878, 0.1661, 0.5779], ["O", 0.485, 0.887, 0.2438], ["O", 0.2063, 0.5066, 0.5913], ["Al", 0.9503, 0.3505, 0.5008], ["O", 0.4456, 0.1274, 0.7541], ["O", 0.2288, 0.6744, 0.7905], ["N", 0.7285, 0.0681, 0.7172], ["Ta", 0.6418, 0.7782, 0.3891], ["O", 0.8068, 0.3096, 0.2395], ["N", 0.8591, 0.8936, 0.654], ["O", 0.1571, 0.1667, 0.301], ["O", 0.1961, 0.1655, 0.9019], ["Al", 0.1219, 0.1371, 0.2384], ["N", 0.8375, 0.635, 0.6671], ["O", 0.1622, 0.4203, 0.7534], ["O", 0.2138, 0.8446, 0.2087], ["N", 0.3614, 0.2294, 0.6703], ["O", 0.9909, 0.5735, 0.5971], ["Al", 0.1789, 0.9229, 0.5495], ["Al", 0.2231, 0.8945, 0.4285], ["O", 0.9772, 0.1711, 0.2286], ["Ta", 0.1769, 0.6505, 0.6119], ["N", 0.804, 0.9696, 0.5493], ["N", 0.1928, 0.6542, 0.6821], ["Al", 0.8096, 0.4973, 0.7129], ["N", 0.9408, 0.4898, 0.7536], ["O", 0.0018, 0.3555, 0.6641], ["Al", 0.5094, 0.2607, 0.5537], ["Al", 0.918, 0.045, 0.6107], ["Al", 0.561, 0.5126, 0.5893], ["O", 0.6301, 0.4143, 0.7394], ["N", 0.5432, 0.2741, 0.485], ["Al", 0.0638, 0.3315, 0.6028], ["O", 0.3549, 0.4302, 0.3332], ["N", 0.5804, 0.2308, 0.3118], ["Al", 0.6565, 0.3742, 0.3594], ["N", 0.2076, 0.4378, 0.4015], ["Al", 0.7341, 0.0913, 0.7844], ["O", 0.8009, 0.6463, 0.4851], ["O", 0.5018, 0.1352, 0.207], ["Al", 0.572, 0.2722, 0.7854], ["O", 0.4117, 0.349, 0.575], ["O", 0.5924, 0.4026, 0.2216], ["Al", 0.6753, 0.2304, 0.4619], ["Al", 0.0713, 0.232, 0.757], ["O", 0.0878, 0.161, 0.3837], ["O", 0.0721, 0.3831, 0.2987], ["O", 0.5548, 0.5369, 0.6567], ["Al", 0.1218, 0.5656, 0.3063], ["Al", 0.41, 0.2268, 0.4343], ["Al", 0.6219, 0.8366, 0.5835], ["Al", 0.5081, 0.3853, 0.691], ["Al", 0.7214, 0.4657, 0.5032], ["O", 0.503, 0.9735, 0.3453], ["O", 0.2105, 0.945, 0.4872], ["Al", 0.5657, 0.9333, 0.6852], ["O", 0.9579, 0.9229, 0.7695], ["Al", 0.9739, 0.8189, 0.6441], ["O", 0.7093, 0.9473, 0.4252], ["O", 0.001, 0.1339, 0.7062], ["Al", 0.2835, 0.7717, 0.7346], ["Al", 0.1049, 0.9028, 0.7924], ["Al", 0.3995, 0.4494, 0.4002], ["O", 0.269, 0.2369, 0.2051], ["O", 0.0404, 0.771, 0.4114], ["O", 0.8132, 0.1409, 0.3196], ["O", 0.1943, 0.1946, 0.7824], ["O", 0.8026, 0.534, 0.349], ["O", 0.4618, 0.8231, 0.7353], ["Al", 0.4374, 0.9942, 0.5929], ["Al", 0.051, 0.6188, 0.806], ["Al", 0.9022, 0.2501, 0.271], ["O", 0.4407, 0.6249, 0.8012], ["O", 0.5162, 0.3735, 0.3929], ["O", 0.6588, 0.9321, 0.8138], ["N", 0.6824, 0.4491, 0.5695], ["Al", 0.4233, 0.3889, 0.2092], ["O", 0.1504, 0.9357, 0.6611], ["O", 0.0104, 0.743, 0.8216], ["O", 0.5453, 0.9325, 0.5652], ["Al", 0.424, 0.5819, 0.2949], ["H", 0.076, 0.9366, 0.1946], ["H", 0.6569, 0.4978, 0.2319], ["H", 0.1852, 0.7646, 0.1875], ["H", 0.9572, 0.1783, 0.1941], ["H", 0.4731, 0.5734, 0.8208], ["H", 0.8797, 0.8433, 0.7856], ["H", 0.3276, 0.0423, 0.8123], ["H", 0.1804, 0.0742, 0.9114]]}, "structure_after_r2scan": {"lattice_angstrom": [[10.97, 0.0, 0.0], [-5.485, 9.5, 0.0], [0.0, 0.0, 27.009]], "sites_fractional": [["W", 0.2759, 0.7514, 0.0525], ["S", 0.9428, 0.4171, 0.9939], ["S", 0.942, 0.4188, 0.1106], ["W", 0.4435, 0.0853, 0.0533], ["S", 0.1096, 0.7515, 0.9939], ["S", 0.1059, 0.7486, 0.109], ["W", 0.2748, 0.2503, 0.0537], ["S", 0.9422, 0.9184, 0.9944], ["S", 0.9426, 0.9182, 0.1103], ["W", 0.4425, 0.5857, 0.0538], ["S", 0.11, 0.2527, 0.9951], ["S", 0.1078, 0.2516, 0.1109], ["W", 0.6091, 0.9179, 0.0533], ["S", 0.2768, 0.5848, 0.9949], ["S", 0.2748, 0.5854, 0.1114], ["W", 0.6101, 0.4182, 0.0529], ["S", 0.2781, 0.0859, 0.9954], ["S", 0.2753, 0.0828, 0.1112], ["W", 0.7751, 0.751, 0.0526], ["S", 0.4414, 0.4178, 0.9959], ["S", 0.4434, 0.4179, 0.112], ["W", 0.9427, 0.0856, 0.0525], ["S", 0.6077, 0.7509, 0.995], ["S", 0.6102, 0.7521, 0.1116], ["W", 0.7762, 0.2519, 0.0524], ["S", 0.4433, 0.9187, 0.9949], ["S", 0.442, 0.9179, 0.1113], ["W", 0.9411, 0.5835, 0.0515], ["S", 0.609, 0.2516, 0.9945], ["S", 0.6115, 0.2525, 0.1107], ["W", 0.1095, 0.9181, 0.0522], ["S", 0.7739, 0.5842, 0.994], ["S", 0.777, 0.5852, 0.1106], ["W", 0.109, 0.4186, 0.0529], ["S", 0.7752, 0.0841, 0.9947], ["S", 0.7764, 0.0858, 0.111], ["Al", 0.7963, 0.4847, 0.6188], ["O", 0.2464, 0.8173, 0.5768], ["Al", 0.1325, 0.0489, 0.3514], ["O", 0.4382, 0.5391, 0.2359], ["Al", 0.628, 0.2653, 0.2448], ["O", 0.0499, 0.5667, 0.3662], ["Ta", 0.8136, 0.7921, 0.5364], ["O", 0.3019, 0.6584, 0.3015], ["Ta", 0.2632, 0.2291, 0.8435], ["O", 0.9039, 0.2919, 0.5622], ["O", 0.6887, 0.2292, 0.8045], ["O", 0.6752, 0.2373, 0.3979], ["N", 0.2934, 0.0615, 0.3892], ["Al", 0.5471, 0.7739, 0.7757], ["O", 0.2459, 0.3892, 0.85], ["Al", 0.9623, 0.6811, 0.3471], ["O", 0.0498, 0.6744, 0.2858], ["O", 0.2207, 0.0097, 0.8328], ["O", 0.2995, 0.9857, 0.2841], ["Al", 0.3948, 0.9785, 0.2283], ["Al", 0.672, 0.7089, 0.6704], ["Al", 0.6652, 0.1357, 0.3445], ["O", 0.7723, 0.0974, 0.6222], ["O", 0.5606, 0.7917, 0.6473], ["Al", 0.8793, 0.3381, 0.8044], ["Al", 0.1591, 0.3141, 0.3369], ["Al", 0.2511, 0.1962, 0.6082], ["N", 0.6241, 0.6779, 0.5646], ["O", 0.3044, 0.0741, 0.5751], ["O", 0.4548, 0.2909, 0.8324], ["O", 0.5011, 0.6201, 0.4232], ["O", 0.7904, 0.7544, 0.3847], ["O", 0.7126, 0.1178, 0.4952], ["Al", 0.702, 0.106, 0.5625], ["Al", 0.4083, 0.0727, 0.3348], ["N", 0.0792, 0.1762, 0.6003], ["N", 0.9741, 0.8236, 0.5734], ["Al", 0.1245, 0.2651, 0.4363], ["O", 0.9713, 0.2113, 0.4714], ["N", 0.4172, 0.969, 0.6608], ["O", 0.285, 0.7742, 0.4236], ["Al", 0.4661, 0.8359, 0.3036], ["Al", 0.0562, 0.4682, 0.7124], ["N", 0.5622, 0.7485, 0.324], ["Al", 0.2123, 0.503, 0.8119], ["O", 0.6719, 0.7675, 0.7343], ["O", 0.0218, 0.4591, 0.8413], ["Al", 0.8353, 0.9539, 0.7156], ["Al", 0.1226, 0.8563, 0.2681], ["O", 0.0414, 0.8753, 0.325], ["O", 0.8895, 0.9026, 0.4723], ["O", 0.0601, 0.9546, 0.2281], ["O", 0.1949, 0.8725, 0.7478], ["Ta", 0.3052, 0.0305, 0.6948], ["Al", 0.7952, 0.2064, 0.6732], ["Al", 0.8138, 0.0275, 0.4785], ["O", 0.7457, 0.3452, 0.6663], ["O", 0.2982, 0.3034, 0.4478], ["O", 0.8115, 0.3879, 0.4805], ["O", 0.0826, 0.5094, 0.4831], ["O", 0.8977, 0.1895, 0.7956], ["Ta", 0.1607, 0.5793, 0.4218], ["Al", 0.8852, 0.7641, 0.4371], ["O", 0.5698, 0.1556, 0.578], ["O", 0.4868, 0.8987, 0.245], ["O", 0.1883, 0.4963, 0.5931], ["Al", 0.9388, 0.3445, 0.5013], ["O", 0.4232, 0.1118, 0.7537], ["O", 0.2063, 0.6581, 0.7922], ["N", 0.7062, 0.0523, 0.7172], ["Ta", 0.6354, 0.7784, 0.3889], ["O", 0.8027, 0.3071, 0.2385], ["N", 0.8365, 0.8803, 0.6533], ["O", 0.1556, 0.1677, 0.3004], ["O", 0.1634, 0.1376, 0.9028], ["Al", 0.1225, 0.1406, 0.2375], ["N", 0.8154, 0.6211, 0.668], ["O", 0.1385, 0.4041, 0.7549], ["O", 0.2167, 0.8469, 0.2091], ["N", 0.3416, 0.2141, 0.6695], ["O", 0.9737, 0.5627, 0.5989], ["Al", 0.1595, 0.9091, 0.5498], ["Al", 0.2127, 0.8898, 0.4286], ["O", 0.9716, 0.1662, 0.2289], ["Ta", 0.1598, 0.6409, 0.6137], ["N", 0.7882, 0.9589, 0.5488], ["N", 0.1711, 0.6396, 0.6839], ["Al", 0.7866, 0.4828, 0.7139], ["N", 0.9179, 0.474, 0.7545], ["O", 0.9798, 0.3409, 0.6651], ["Al", 0.4943, 0.2517, 0.5534], ["Al", 0.8997, 0.0331, 0.6103], ["Al", 0.5432, 0.502, 0.5888], ["O", 0.6062, 0.3995, 0.74], ["N", 0.5318, 0.2676, 0.4849], ["Al", 0.045, 0.3209, 0.604], ["O", 0.35, 0.4309, 0.3329], ["N", 0.5761, 0.2291, 0.3118], ["Al", 0.6497, 0.3722, 0.3594], ["N", 0.198, 0.4354, 0.4005], ["Al", 0.7083, 0.0751, 0.7846], ["O", 0.7888, 0.6377, 0.4839], ["O", 0.4952, 0.1445, 0.2064], ["Al", 0.5469, 0.2566, 0.7856], ["O", 0.3947, 0.3376, 0.574], ["O", 0.5975, 0.4113, 0.2241], ["Al", 0.6636, 0.2231, 0.462], ["Al", 0.0465, 0.216, 0.7584], ["O", 0.0816, 0.16, 0.3831], ["O", 0.0692, 0.3828, 0.2971], ["O", 0.5332, 0.5227, 0.6562], ["Al", 0.1179, 0.5651, 0.3055], ["Al", 0.4016, 0.2259, 0.4341], ["Al", 0.6053, 0.8264, 0.5837], ["Al", 0.4871, 0.3711, 0.6906], ["Al", 0.7083, 0.4576, 0.5033], ["O", 0.4976, 0.9726, 0.3467], ["O", 0.1901, 0.9307, 0.4875], ["Al", 0.5422, 0.9165, 0.6857], ["O", 0.934, 0.9012, 0.7668], ["Al", 0.9511, 0.804, 0.6445], ["O", 0.7026, 0.9485, 0.4242], ["O", 0.98, 0.1195, 0.7071], ["Al", 0.2612, 0.7562, 0.7365], ["Al", 0.0809, 0.886, 0.7923], ["Al", 0.3924, 0.4492, 0.3999], ["O", 0.2697, 0.2455, 0.2042], ["O", 0.0303, 0.7645, 0.4104], ["O", 0.8103, 0.1425, 0.3199], ["O", 0.1656, 0.1742, 0.7847], ["O", 0.7951, 0.5318, 0.3471], ["O", 0.4391, 0.8075, 0.7361], ["Al", 0.4189, 0.9829, 0.5923], ["Al", 0.0279, 0.6026, 0.807], ["Al", 0.8988, 0.2495, 0.2707], ["O", 0.4174, 0.6079, 0.8026], ["O", 0.5089, 0.3719, 0.3926], ["O", 0.6332, 0.9164, 0.8142], ["N", 0.6666, 0.44, 0.5693], ["Al", 0.4273, 0.3932, 0.211], ["O", 0.1284, 0.9192, 0.6614], ["O", 0.9874, 0.727, 0.822], ["O", 0.5288, 0.9223, 0.5653], ["Al", 0.4205, 0.5833, 0.2951], ["H", 0.0668, 0.9328, 0.1938], ["H", 0.66, 0.5044, 0.2369], ["H", 0.2012, 0.7591, 0.1959], ["H", 0.9122, 0.1252, 0.2002], ["H", 0.452, 0.5583, 0.8223], ["H", 0.8545, 0.8147, 0.779], ["H", 0.3031, 0.0221, 0.8145], ["H", 0.1481, 0.044, 0.9079]]}, "definitions": "The barrier for holes is the channel's valence edge less the insulator's, and that for electrons is the insulator's conduction edge less the channel's. By our own rule, the glass's valence edge passes over one filled level for every 20 anions, which in oxides usually puts it 0.2 to 0.7 eV under the highest, and with nitrogen can put it further. Its conduction edge passes over up to as many empty levels that are spread over fewer than ten atoms.", "run_times": ["r²SCAN and HSE06 on the channel in our DFT code, 2 runs (3 to 12 atoms): 22 to 28 s each on 16 vCPUs (AMD EPYC, Intel Xeon).", "melt, quench and vibrations of the glass with PET-MAD, 6 runs (123 atoms): 2,243 to 3,190 s each on 4 vCPUs (AMD EPYC).", "r²SCAN relaxation of the glass in our DFT code, 6 runs (123 atoms): 158 to 555 s each on 16 vCPUs (AMD EPYC).", "levels of the glass in our DFT code, once with HSE06 and twice with dielectric-dependent PBE0, 6 runs (123 atoms): 142 to 450 s each on 16 vCPUs (AMD EPYC, Intel Xeon).", "melt and quench of the film with PET-MAD, 16 runs (152 atoms): 901 to 2,633 s each on 4 vCPUs (AMD EPYC, Intel Xeon).", "relaxation of the sheet on the film with PET-MAD and D3, 16 runs (188 atoms): 543 to 1,011 s each on 4 vCPUs (AMD EPYC).", "r²SCAN+rVV10 relaxation of the stack in our DFT code, 16 runs (188 atoms): 51 to 199 s each on 16 vCPUs (AMD EPYC, Intel Xeon)."]}